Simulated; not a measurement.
{"formula": "MnB4", "space_group": "Pnnm", "property": "surface energy and work function", "of": {"face": "(1 0 0)", "terminations": ["B, with B at 0.31 Å and B at 0.45 Å beneath it as cut", "Mn, with B at 0.77 Å beneath it as cut"]}, "method": {"name": "r²SCAN on a slab", "program": "dft", "known_error": "In our r²SCAN tests on four faces of Fe and Ni, work functions were 0.25 to 1.0 eV too low, and Fe's mean surface energy matched measurement; other magnets' are untested."}, "notes": ["Those differ slightly, which adds to the error of any difference between the runs, and can by itself fail a check.", "The slab was started in the crystal's magnetic order, and no other was tried at the face.", "The surface stress is rough: in our test on one face of a metal, it went from 0.8 to 1.9 N/m with the mesh and the thickness.", "The moments are sizes, for each element's outermost atoms, however deep those lie. Each is within a sphere whose radius is about 0.4 of its atom's shortest bond, so a change in that bond at the face changes the value by that alone.", "The cut breaks 38.3 Mn–B (2.00 to 2.23 Å) and 19.1 B–B (1.86 to 2.07 Å) bonds per nm², for the two new faces together.", "The slab's two sides differ, so its energy and stress are their means, and any pair of numbers is in the order of the terminations.", "The slab is bare and stoichiometric. A learned potential (PET-OMat) chose its cut and starting positions, from which r²SCAN relaxed it, with its middle held. A reconstruction may have been missed, and no other thickness was tried.", "The remaining notes are on the crystal's structure and ground state.", "r²SCAN can give a metal moments that are too large, or that the real one lacks, and can choose the wrong order."], "values": {"mean_surface_energy_J_per_m2": 3.18, "work_function_eV": [5.0, 4.02], "mean_tensile_surface_stress_averaged_over_directions_N_per_m": 0.9, "outer_atoms_move_out_from_slab_middle_A": [{"B": -0.2}, {"Mn": 0.0}], "moment_within_spheres_of_topmost_atoms_μB": [{"Mn": 0.59}, {"Mn": 2.86}], "their_moment_within_spheres_in_the_crystal_μB": [{"Mn": 0.73}, {"Mn": 0.73}]}, "structure": {"cell": {"a": 4.594, "b": 5.336, "c": 2.938}, "sites": [["Mn", "2a", 0, 0, 0], ["B", "4g", 0.1666, 0.3691, 0], ["B", "4g", 0.2345, 0.6835, 0]], "relaxed_in": "r²SCAN", "starting_structure": "a calculated one from the Materials Project", "slab": {"atoms": 60, "thickness_A": 13.8, "surface_cell": {"a": 5.34, "b": 5.88, "gamma": 90.0}}}, "ground_state": {"method": "r²SCAN", "program": "dft", "energy_above_hull_meV_per_atom": 0, "magnetic_order": "antiferromagnetic"}, "notes_on_the_results": {"notes": ["The remaining notes are on the crystal's structure and ground state.", "The crystal's relaxation began in space group P2_1/c with 20 atoms in the primitive cell, and ended within 0.03 Å of the higher symmetry of space group Pnnm."]}, "run_times": {"this_property": ["The learned potential PET-OMat, first guess at the structure, which DFT may not use (20 atoms): 8 s on 4 vCPUs (AMD EPYC).", "The learned potential PET-OMat, screening and relaxations of candidate slabs, 4 runs: from 49 s (at most 96 atoms, 1 face) to 6.4 min (at most 200 atoms, 7 faces) on 16 vCPUs (AMD EPYC), summing to 11 min.", "r²SCAN relaxation in a fixed cell, with its SCF unconverged (60 atoms, 49 k-points, spin-polarised, cell with vacuum, 2 steps): 17 min on 16 vCPUs (AMD EPYC).", "r²SCAN relaxation in a fixed cell (60 atoms, 49 k-points, spin-polarised, cell with vacuum, 10 steps): 42 min on 32 vCPUs (AMD EPYC).", "r²SCAN single point, 6 runs (spin-polarised): from 23 s (20 atoms, 1,300 k-points) to 2.3 min (60 atoms, 110 k-points, cell with vacuum) on 16 vCPUs (AMD EPYC), summing to 9.0 min.", "r²SCAN relaxation in a fixed cell, 2 runs (49 k-points, spin-polarised, cell with vacuum): 2.3 min (60 atoms, 9 steps) and 2.5 min (40 atoms, 8 steps) on 16 vCPUs (AMD EPYC).", "Together these used 34 vCPU-hours.", "These runs were for 3 cuts of its faces together."]}}